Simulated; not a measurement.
{"formula": "FeSb2O3Br2", "space_group": "P-1", "property": "magnetic ordering temperature, exchange couplings and magnons", "method": {"name": "r²SCAN+U+rVV10 (U = 2.5 eV on Fe) fit to collinear orders' energies, with a classical Monte Carlo", "program": "The DFT code and UppASD 6.0.2", "known_error": "On oxides and fluorides with a U it was mostly too low, and came within a quarter of the measured ordering temperature for 7 of 9 in our first test but only 1 of 11 in a second, where it gave 0.1 to 2 times the measured one, and it was far too high for a ferromagnetic iodide."}, "notes": ["These values belong to the calculated collinear order, which may well not be the real one, and another order would have others.", "The couplings are from the energies of collinear orders, with the relaxed crystal held. 14 runs were made, in cells of up to 32 atoms. The k-meshes have 16 to 32 points.", "The Curie–Weiss temperature is much rougher than an ordering temperature, and can have the wrong sign where couplings compete.", "With the same couplings, quantum spins S would have mean-field and Curie–Weiss temperatures (S + 1)/S times as large as these classical ones.", "With a U the couplings and magnons may still be too strong. Classical spins order too low, which can hide that in the temperature.", "The values leave out spin–orbit coupling.", "The remaining notes are on the crystal's structure and ground state.", "In our tests on oxides, the gap in r²SCAN with a U missed measured ones by 0.5 eV on average, and was about as often too wide as too narrow.", "r²SCAN+U+rVV10 can choose the wrong magnetic order, or give one to a crystal that really has none."], "caution": "Some of these results are doubtful; see the notes after them.", "structure": {"cell": {"a": 5.359, "b": 8.002, "c": 7.822, "alpha": 89.14, "beta": 80.83, "gamma": 83.06}, "sites": [["Fe", "2i", 0.0198, 0.2873, 0.4789], ["Sb", "2i", 0.4016, 0.9761, 0.7002], ["Sb", "2i", 0.4321, 0.5284, 0.7094], ["O", "2i", 0.2721, 0.4644, 0.489], ["O", "2i", 0.2786, 0.7593, 0.6401], ["O", "2i", 0.2883, 0.0821, 0.4829], ["Br", "2i", 0.1545, 0.7784, 0.2046], ["Br", "2i", 0.2507, 0.292, 0.1282]], "relaxed_in": "r²SCAN+U+rVV10 (U = 2.5 eV on Fe)", "starting_structure": "a guess, made by putting other elements into another crystal's structure, and relaxing or resizing it with learned potentials"}, "values": {"neel_temperature_K": null}, "ground_state": {"method": "r²SCAN+U+rVV10", "program": "dft", "energy_above_hull_meV_per_atom": 0, "magnetic_order": "antiferromagnetic"}, "notes_on_the_results": {"notes": ["The fit is too poor for any of the figures below to be given as a value. Such a misfit comes from couplings of more than two spins, from orbitals that are filled differently in different orders, or from longer couplings than could be fitted.", "They are fitted to E = −Σ J e·e over pairs of unit vectors, so a positive J favours parallel spins. There are 6 couplings, out to 7.8 Å, which take in those of longer bonds. Of the couplings, 3 are too small to tell from none, and taken as none. The fit has no separate term for one bond within that reach, at 6.56 Å, so its coupling is either missing or taken in by others. The fit misses the energies by 0.20 meV per spin, where those energies span 2.6 meV per spin. The spins are Fe 4.0 μB, by the orders' net moments.", "The chief couplings in meV, each with the first atom's number of such neighbours and how their spins lie: Fe–Fe −0.23 (1 at 3.40 Å, parallel), −0.93 (1 at 6.13 Å, opposed), −1.28 (1 at 6.52 Å, opposed).", "All of one atom's couplings add up to: Fe +1.98 meV. In such a sum each counts as positive where it favours this order. In the model, parallel spins lie 2.2 meV per spin above this order, with the structure held.", "Cooled in UppASD, the model ends in a spiral or canted state, 0.23 meV per spin below this order. That gain is 19.2% of the cooled state's energy. In that state the Fe–Fe pairs at 3.40 Å that are parallel in this order have a mean cosine of −1.00. The gain is under twice what the fit misses its own energies by, so it doesn't show which state is really lower.", "In a classical Monte Carlo (UppASD) the cooled state orders at 2.4 K, against 9.5 K in mean field. That state isn't the collinear order that was calculated. In one direction its order has next to no stiffness, since its layers or chains are hardly coupled or since couplings cancel, and a lone layer or chain of such spins never quite orders. So the Monte Carlo's figure is only an estimate: the temperature at which the order spreads across the finite sample that was simulated, or across one of its layers. Whether and where the real crystal orders would depend on its anisotropy and on quantum fluctuations, which are left out. The Curie–Weiss temperature is −9.5 K for these classical spins."]}, "run_times": {"this_property": ["r²SCAN+U+rVV10 single point, 14 runs (spin-polarised): from 10 s to 41 s (both of those: 32 atoms, 18 k-points) on 16 vCPUs, summing to 5.3 min.", "UppASD, classical Heisenberg Monte Carlo temperature scan with the model's ground state (4 spins and 6 couplings per cell, supercells of some thousands of spins): 71 s on 16 vCPUs (AMD EPYC).", "Together these used 1.7 vCPU-hours."]}}